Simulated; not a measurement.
{"formula": "MgTiO3", "space_group": "R3c", "property": "point defect", "of": {"defect": "O vacancy"}, "method": {"name": "r²SCAN supercell at one k-point, searched from several starting structures in PBEsol, corrected for its size, and set against HSE06's band edges", "program": "VASP 6.6.1, with our DFT code for the band edges and the permittivity, and pydefect 0.10.1 for the correction", "known_error": "Seven anion vacancies' levels were 0.6 eV from measured ones on average; formation energies were 0.5 eV off for Schottky and Frenkel pairs, nearly all in halides, and a like calculation of neutral oxygen vacancies was 0.8 eV off."}, "notes": ["Charges from +2 to 0 were calculated, in a supercell of 80 atoms whose images lie 10.1 Å apart. There, at one mean-value k-point, away from Γ, VASP relaxed six defect structures with PBEsol, and then, with r²SCAN, the best at each charge that the defect held. A relaxation stops, often at its first step in the second functional, once it is predicted to gain under 4 meV more in the first or 8 meV in the second, and that gain is counted. One that runs out of steps may have up to 50 meV left. The size correction (after Kumagai and Oba) uses a static permittivity of 17 to 24 by axis.", "In such a compound of Ti, HSE06's gap may be too wide as well as too narrow, and the levels' depths err with it. The edges' error also passes into the formation energies of charged states, and of those with a shallow or localised carrier.", "The remaining notes are on the crystal's structure and ground state.", "In a wide-gap oxide of Ti, V, Nb, Ta, Mo or W, the gap in r²SCAN is typically 0 to 15% below the measured edge of absorption, by our tests."], "caution": "Some of these results are doubtful; see the notes after them.", "structure": {"cell": {"a": 5.069, "c": 13.74}, "sites": [["Mg", "6a", 0, 0, 0], ["Ti", "6a", 0, 0, 0.2141], ["O", "18b", 0.0426, 0.3465, 0.2735]], "relaxed_in": "r²SCAN", "starting_structure": "a calculated one from the Materials Cloud three-dimensional crystals database, as copied in the data set Massive Atomic Diversity"}, "values": {"host_band_gap_eV": 5.11, "stable_charges": [2, 1, 0], "further_charges_may_be_stable": true, "transition_levels": [{"charges": "+2/+1", "above_valence_band_eV": 3.64, "below_conduction_band_eV": 1.47}, {"charges": "+1/0", "above_valence_band_eV": 4.14, "below_conduction_band_eV": 0.97}], "formation_energy_with_fermi_level_at_valence_band_top_eV": {"+2": -5.45, "+1": -1.81, "0": 2.33}, "formation_energy_with_fermi_level_in_mid_gap_eV": -0.34, "growth_for_these_energies": {"favours_the_defect": "most", "chemical_potentials_from_elements_at_0_K_eV": {"O": -4.15}, "in_equilibrium_with": ["solid Mg₂TiO₄ from the Materials Project", "solid Mg₁₁Ti₂₅O₆₀ from the Materials Project"]}, "opposite_growth": {"chemical_potentials_from_elements_at_0_K_eV": {"O": -1.1}, "in_equilibrium_with": ["O₂ gas at 1000 K and 1 bar"], "adds_to_formation_energy_eV": 3.05}, "unpaired_electrons": {"+2": 0, "+1": 1, "0": 0}, "capture_of_a_carrier": {"charge_before": 1, "captures": "hole", "zero_phonon_line_eV": 3.64, "relaxation_energy_eV": 0.98, "mean_phonon_energy_meV": 64, "huang_rhys_factor": 15.3, "classical_barrier_to_nonradiative_capture_eV": 1.79, "emission_peak_if_radiative_eV": 2.66, "emission_width_at_300_K_eV": 0.64}}, "ground_state": {"method": "r²SCAN", "program": "our DFT code", "energy_above_hull_meV_per_atom": 21, "magnetic_order": "none"}, "notes_on_the_results": {"notes": ["Aligned by the mean electrostatic potential, HSE06's valence-band top lies 0.71 eV below r²SCAN's, and its conduction-band bottom 0.54 eV above r²SCAN's, whose gap is 3.86 eV with the supercell's settings. Unless it is said below, a deep level stays put while those edges move, so its depth changes by that edge's shift.", "At a charge of +2, its 2 nearest Ti (at first 1.85 to 2.14 Å away) move by 0.1 to 0.4 Å outwards, and its 2 nearest Mg (at first 2.05 to 2.14 Å away) move about 0.2 Å outwards. At a charge of +1, with one unpaired electron and 53% of the atoms' spin on one Ti, its 2 nearest Ti (at first 1.85 to 2.14 Å away) move about 0.15 Å outwards, and its 2 nearest Mg (at first 2.05 to 2.14 Å away) move about 0.1 Å outwards. At a charge of 0, its 2 nearest Ti (at first 1.85 to 2.14 Å away) move about 0.05 Å outwards, and its 2 nearest Mg (at first 2.05 to 2.14 Å away) move by under 0.05 Å on average.", "These energies put the crystal 1 meV per atom above its competing phases of other formulas, which is within the functional's error, so it is taken as level with them, which narrows the chemical potentials' range or fixes them.", "At a charge of +1 the defect can capture a hole from the valence-band top, which frees 3.64 eV. The atoms then move, by 1.9 amu^½ Å in mass-weighted distance, and give 0.98 eV to phonons, so the emission peaks at 2.66 eV. Of that relaxation, 0.36 eV is the correction for the cell's size, mostly for the ions' polarisation beyond it. The motion and its forces are only those within the cell. By the forces that set off that motion, the phonons' mean energy is 64 meV, and so the Huang–Rhys factor is 15. That makes the band 0.59 eV wide at half its height in the cold, and 0.64 eV at 300 K. The two states' parabolas cross 1.8 eV up, which is the classical barrier to capture without light. Any error in HSE06's gap passes into these energies. Stiff modes rule the phonons' mean energy, so the Huang–Rhys factor is a lower bound. The hole is taken from its band's edge, though by this method it first traps itself in this crystal, by 0.64 eV, which would lower the zero-phonon line by as much. In our tests in GaN, this method's emission peaks were 0.15 to 0.9 eV too low.", "No run was made at a negative charge, since the search stops where PBEsol shows no level of the defect's own for more electrons, so such a state isn't ruled out.", "O₂ is taken as no richer than at 1000 K and 1 bar, and all else is at 0 K. With the Fermi level less than 2.73 eV above the valence-band top its energy is below zero, so it would form until it had pushed the Fermi level back.", "The remaining notes are on the crystal's structure and ground state.", "The crystal lies 21 meV per atom above another structure of this formula, a measured one (COD 9003758) in space group R-3."]}, "run_times": {"this_property": ["Our DFT code, r²SCAN single point (10 atoms, 108 k-points): 6 s on 4 vCPUs (AMD EPYC).", "Our DFT code, HSE06 single point with band energies (10 atoms, 4×4×4 k-mesh, bands at 4 k-points): 18 s on 16 vCPUs (AMD EPYC).", "Our DFT code, r²SCAN single point with band energies (10 atoms, 6×6×6 k-mesh, bands at 4 k-points): 10 s on 4 vCPUs (AMD EPYC).", "Our DFT code, r²SCAN DFPT Γ-point phonons, permittivity and Born charges with their ground state (10 atoms, 108 k-points, further k-points of its own for the field's response): 14 s on 16 vCPUs (AMD EPYC).", "pydefect, finite-size charge corrections, 8 runs: 2 to 4 s each on 4 vCPUs, summing to 21 s.", "Its runs, timed or not, include those on the perfect crystal, and any on an element, but not those behind its hull of competing phases."]}}